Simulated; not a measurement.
{"formula": "Ba4Ag", "space_group": "I4/m", "property": "relaxed structure and formation energy", "method": {"name": "r²SCAN", "program": "dft", "known_error": "On alloys and other crystals with few anions or none in our tests, it missed measured formation enthalpies by 0.05 eV per atom and volumes by 1.5% on average. Its competing phases and elements may have used any of our builds. Put on one zero, their energies agreed within 0.13 meV per atom in nine of ten, but about one magnetic run in fifty ended in another state."}, "notes": ["A learned potential took the relaxation's first steps, and DFT finished it. No distortion of lower symmetry was looked for, except any that an order of spins or orbitals brings, so the crystal may be unstable against one.", "The hull is built from a list of measured and predicted phases of these elements, in the same method. Most of those were relaxed by a learned potential and then loosely by DFT, which in a few left the potential's cell as it was.", "In our tests the cohesive energies of 22 transition metals missed by 0.4 eV per atom on average, and a compound carries its elements' errors in proportion.", "The states at the Fermi level are averaged over about 0.1 eV.", "The formation energy is relative to bcc Ba and fcc Ag.", "Our list of phases has no other structure of this formula, so none was compared."], "caution": "Some of these results are doubtful; see the notes after them.", "values": {"formation_energy_eV_per_atom": -0.093, "energy_above_hull_meV_per_atom": 14, "cohesive_energy_eV_per_atom": 2.3, "band_gap_eV": 0.0, "states_at_fermi_level_per_eV_per_atom": 0.88, "unenhanced_sommerfeld_coefficient_mJ_per_K2_per_mol_of_atoms": 2.07, "density_g_per_cm3": 4.2, "volume_Å3_per_atom": 51.9, "magnetic_order": "antiferromagnetic", "kind_of_order_is_decided_in_this_method": true, "net_moment_μB_per_formula_unit": 0.0, "dimensions_of_bonding": 3, "is_polar": false, "nearest_neighbours_Å": {"Ba–Ag": 3.56}, "neighbours": {"Ba": "2 Ag at 3.56 Å (74° apart) and 8 Ba (2 at 4.02, 2 at 4.29 and 4 at 4.51 Å)", "Ag": "8 Ba at 3.56 Å [cube]"}, "lowest_mixture_of_other_formulas": [{"formula": "Ba", "share_of_atoms": 0.6}, {"formula": "BaAg", "space_group": "Pnma", "share_of_atoms": 0.4, "formation_energy_eV_per_atom": -0.267, "structure_is_from": "the Materials Project"}], "energy_above_that_mixture_meV_per_atom": 14}, "structure": {"cell": {"a": 10.997, "c": 4.292}, "sites": [["Ba", "8h", 0.2481, 0.4424, 0], ["Ag", "2a", 0, 0, 0]], "relaxed_in": "r²SCAN", "before_relaxation": {"source": "a calculated one from the Alexandria database", "space_group": "I4/m", "cell": {"a": 10.989, "c": 4.259}, "sites": [["Ba", "8h", 0.2469, 0.4328, 0], ["Ag", "2a", 0, 0, 0]]}}, "notes_on_the_results": {"notes": ["The relaxed crystal is itself among the listed phases, one from Alexandria.", "Only some starts reach its moments, and DFT often gives such a metal moments that the real one lacks, so this one's may not be real."]}, "run_times": {"relaxation_and_ground_state": ["The learned potential PET-MAD, first guess at the structure, which DFT may not use (5 atoms): 10 s on 4 vCPUs (AMD EPYC).", "r²SCAN single point, 9 runs: from 6 s (5 atoms, 160 k-points, light settings) to 94 s (5 atoms, 160 k-points, spin-polarised, light settings) on 4 vCPUs (AMD EPYC), summing to 5.2 min.", "r²SCAN single point (10 atoms, 96 k-points, spin-polarised, light settings): 64 s on 16 vCPUs (AMD EPYC).", "r²SCAN relaxation, 7 runs: from 11 s (5 atoms, 375 k-points, 4 steps) to 45 s (5 atoms, 384 k-points, spin-polarised, 4 steps) on 16 vCPUs (AMD EPYC), summing to 3.2 min.", "r²SCAN relaxation (5 atoms, 160 k-points, 6 steps): 25 s on 4 vCPUs (AMD EPYC).", "r²SCAN single point with band energies (10 atoms, 192 k-points, bands at 85 k-points, spin-polarised): 32 s on 16 vCPUs (AMD EPYC).", "Together these used 1.7 vCPU-hours."]}}